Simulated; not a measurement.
{"series": "A free film of polar orthorhombic (Pca2₁) HfO2 with (100) faces, 8 layers of cations thick, at its crystal's own lattice, with both faces ended alike", "what_changes": "the ending", "about": "These values are gathered from the members' own records, and the series may have further members that aren't given here. A pair of members is compared in the methods that have both. The methods disagree on it if two put it in opposite orders, each by more than any stated margin, and it's otherwise too close to tell if one is within that margin. Signs are counted likewise. A percentage is null where the mean size is within the margin. Agreement between methods doesn't show that they're right.", "quantities": [{"quantity": "the film's gap, in eV", "methods_and_checks": [{"for": ["bare"], "about": "Single points, in VASP unless another code is named, on r²SCAN+rVV10 structures that the learned potential PET-MAD searched, at 0 K with static nuclei. One-shot HSE06 is HSE06's energy and levels on r²SCAN+rVV10's orbitals, without self-consistency. The crystals' ionisation energies in HSE06, one-shot or self-consistent, against 9 from photoemission on oxides and GaN: 7% off on average (our mark is 10%), and 3 are too large in size; the changes between them are 71% off (mark 50%), and 24 of 27 go the right way. This missed our marks. A search with twice the effort, from another seed, found a lower form, by over 0.02 J/m², in 0 of 40 bare films that keep their phase. The largest gain was 0.00 J/m², or 0% of their mean surface energy. The records give the forms so found, but a film with no such start may have missed as much. One-shot gaps are wider than self-consistent ones by 10% in TiO2, 32% in CeO2, and within 5% of them in our other compounds that had both."}, {"for": ["2 × (H2O taken up) on each face"], "about": "Single points, in VASP unless another code is named, on r²SCAN+rVV10 structures that the learned potential PET-MAD searched, at 0 K with static nuclei. One-shot HSE06 is HSE06's energy and levels on r²SCAN+rVV10's orbitals, without self-consistency. The crystals' ionisation energies in HSE06, one-shot or self-consistent, against 9 from photoemission on oxides and GaN: 7% off on average (our mark is 10%), and 3 are too large in size; the changes between them are 71% off (mark 50%), and 24 of 27 go the right way. This missed our marks. A search with twice the effort, from another seed, found a lower form, by over 0.02 J/m², in 3 of 34 films with an ending or moved ions that keep their phase. The largest gain was 0.09 J/m², or 8% of their mean surface energy. The records give the forms so found, but a film with no such start may have missed as much. With hydrogen on the faces, the levels depend on which of several nearly tied arrangements is lowest. In 33 of our first 94 watered films with several forms, those within 0.1 eV of each other differed by over 0.5 eV in the vacuum's step, and by up to 1.9 eV, or 30% of an ionisation energy. One-shot gaps are wider than self-consistent ones by 10% in TiO2, 32% in CeO2, and within 5% of them in our other compounds that had both."}, {"for": ["2 × (O replaced by 2 F) on each face"], "about": "Single points, in VASP unless another code is named, on r²SCAN+rVV10 structures that the learned potential PET-MAD searched, at 0 K with static nuclei. One-shot HSE06 is HSE06's energy and levels on r²SCAN+rVV10's orbitals, without self-consistency. The crystals' ionisation energies in HSE06, one-shot or self-consistent, against 9 from photoemission on oxides and GaN: 7% off on average (our mark is 10%), and 3 are too large in size; the changes between them are 71% off (mark 50%), and 24 of 27 go the right way. This missed our marks. A search with twice the effort, from another seed, found a lower form, by over 0.02 J/m², in 3 of 34 films with an ending or moved ions that keep their phase. The largest gain was 0.09 J/m², or 8% of their mean surface energy. The records give the forms so found, but a film with no such start may have missed as much. One-shot gaps are wider than self-consistent ones by 10% in TiO2, 32% in CeO2, and within 5% of them in our other compounds that had both."}], "members": [{"member": "bare", "r²SCAN+rVV10": 4.29, "one-shot HSE06": 5.53, "HSE06": 5.41}, {"member": "2 × (H2O taken up) on each face", "r²SCAN+rVV10": 5.05, "one-shot HSE06": 6.3, "HSE06": 6.21}, {"member": "2 × (O replaced by 2 F) on each face", "r²SCAN+rVV10": 5.04, "one-shot HSE06": 6.3, "HSE06": 6.21}], "agreement": {"margin": 0.05, "all methods": {"on_each_member's_sign": {"agree": 3, "disagree": 0}, "on_each_pair's_order": {"agree": 2, "disagree": 0, "too_close_to_tell": 1}}, "one-shot HSE06 against r²SCAN+rVV10": {"on_each_member's_sign": {"agree": 3, "disagree": 0}, "on_each_pair's_order": {"agree": 2, "disagree": 0, "too_close_to_tell": 1}, "mean_difference": 1.25, "mean_absolute_difference_as_percent_of_the_mean_size": 26.1, "mean_absolute_difference_in_changes_between_members_as_percent_of_their_mean_size": 2.6}, "HSE06 against r²SCAN+rVV10": {"on_each_member's_sign": {"agree": 3, "disagree": 0}, "on_each_pair's_order": {"agree": 2, "disagree": 0, "too_close_to_tell": 1}, "mean_difference": 1.15, "mean_absolute_difference_as_percent_of_the_mean_size": 24.0, "mean_absolute_difference_in_changes_between_members_as_percent_of_their_mean_size": 6.6}}}, {"quantity": "the crystal's ionisation energy through the film's faces, as their mean, in eV", "methods_and_checks": [{"for": ["bare"], "about": "Single points, in VASP unless another code is named, on r²SCAN+rVV10 structures that the learned potential PET-MAD searched, at 0 K with static nuclei. One-shot HSE06 is HSE06's energy and levels on r²SCAN+rVV10's orbitals, without self-consistency. The crystals' ionisation energies in HSE06, one-shot or self-consistent, against 9 from photoemission on oxides and GaN: 7% off on average (our mark is 10%), and 3 are too large in size; the changes between them are 71% off (mark 50%), and 24 of 27 go the right way. This missed our marks. A search with twice the effort, from another seed, found a lower form, by over 0.02 J/m², in 0 of 40 bare films that keep their phase. The largest gain was 0.00 J/m², or 0% of their mean surface energy. The records give the forms so found, but a film with no such start may have missed as much. One-shot gaps are wider than self-consistent ones by 10% in TiO2, 32% in CeO2, and within 5% of them in our other compounds that had both."}, {"for": ["2 × (H2O taken up) on each face"], "about": "Single points, in VASP unless another code is named, on r²SCAN+rVV10 structures that the learned potential PET-MAD searched, at 0 K with static nuclei. One-shot HSE06 is HSE06's energy and levels on r²SCAN+rVV10's orbitals, without self-consistency. The crystals' ionisation energies in HSE06, one-shot or self-consistent, against 9 from photoemission on oxides and GaN: 7% off on average (our mark is 10%), and 3 are too large in size; the changes between them are 71% off (mark 50%), and 24 of 27 go the right way. This missed our marks. A search with twice the effort, from another seed, found a lower form, by over 0.02 J/m², in 3 of 34 films with an ending or moved ions that keep their phase. The largest gain was 0.09 J/m², or 8% of their mean surface energy. The records give the forms so found, but a film with no such start may have missed as much. With hydrogen on the faces, the levels depend on which of several nearly tied arrangements is lowest. In 33 of our first 94 watered films with several forms, those within 0.1 eV of each other differed by over 0.5 eV in the vacuum's step, and by up to 1.9 eV, or 30% of an ionisation energy. One-shot gaps are wider than self-consistent ones by 10% in TiO2, 32% in CeO2, and within 5% of them in our other compounds that had both."}, {"for": ["2 × (O replaced by 2 F) on each face"], "about": "Single points, in VASP unless another code is named, on r²SCAN+rVV10 structures that the learned potential PET-MAD searched, at 0 K with static nuclei. One-shot HSE06 is HSE06's energy and levels on r²SCAN+rVV10's orbitals, without self-consistency. The crystals' ionisation energies in HSE06, one-shot or self-consistent, against 9 from photoemission on oxides and GaN: 7% off on average (our mark is 10%), and 3 are too large in size; the changes between them are 71% off (mark 50%), and 24 of 27 go the right way. This missed our marks. A search with twice the effort, from another seed, found a lower form, by over 0.02 J/m², in 3 of 34 films with an ending or moved ions that keep their phase. The largest gain was 0.09 J/m², or 8% of their mean surface energy. The records give the forms so found, but a film with no such start may have missed as much. One-shot gaps are wider than self-consistent ones by 10% in TiO2, 32% in CeO2, and within 5% of them in our other compounds that had both."}], "members": [{"member": "bare", "r²SCAN+rVV10": 8.04, "one-shot HSE06": 8.79, "HSE06": 8.79}, {"member": "2 × (H2O taken up) on each face", "r²SCAN+rVV10": 6.25, "one-shot HSE06": 7.0, "HSE06": 6.98}, {"member": "2 × (O replaced by 2 F) on each face", "r²SCAN+rVV10": 9.46, "one-shot HSE06": 10.22, "HSE06": 10.34}], "agreement": {"margin": 0.05, "all methods": {"on_each_member's_sign": {"agree": 3, "disagree": 0}, "on_each_pair's_order": {"agree": 3, "disagree": 0}}, "one-shot HSE06 against r²SCAN+rVV10": {"on_each_member's_sign": {"agree": 3, "disagree": 0}, "on_each_pair's_order": {"agree": 3, "disagree": 0}, "mean_difference": 0.753, "mean_absolute_difference_as_percent_of_the_mean_size": 9.5, "mean_absolute_difference_in_changes_between_members_as_percent_of_their_mean_size": 0.3}, "HSE06 against r²SCAN+rVV10": {"on_each_member's_sign": {"agree": 3, "disagree": 0}, "on_each_pair's_order": {"agree": 3, "disagree": 0}, "mean_difference": 0.787, "mean_absolute_difference_as_percent_of_the_mean_size": 9.9, "mean_absolute_difference_in_changes_between_members_as_percent_of_their_mean_size": 4.7}}}, {"quantity": "the mean surface stress, in N/m", "methods_and_checks": [{"for": ["bare"], "about": "Single points, in VASP unless another code is named, on r²SCAN+rVV10 structures that the learned potential PET-MAD searched, at 0 K with static nuclei. One-shot HSE06 is HSE06's energy and levels on r²SCAN+rVV10's orbitals, without self-consistency. It hasn't been checked against measurements. A search with twice the effort, from another seed, found a lower form, by over 0.02 J/m², in 0 of 40 bare films that keep their phase. The largest gain was 0.00 J/m², or 0% of their mean surface energy. The records give the forms so found, but a film with no such start may have missed as much."}, {"for": ["2 × (H2O taken up) on each face", "2 × (O replaced by 2 F) on each face"], "about": "Single points, in VASP unless another code is named, on r²SCAN+rVV10 structures that the learned potential PET-MAD searched, at 0 K with static nuclei. One-shot HSE06 is HSE06's energy and levels on r²SCAN+rVV10's orbitals, without self-consistency. It hasn't been checked against measurements. A search with twice the effort, from another seed, found a lower form, by over 0.02 J/m², in 3 of 34 films with an ending or moved ions that keep their phase. The largest gain was 0.09 J/m², or 8% of their mean surface energy. The records give the forms so found, but a film with no such start may have missed as much."}], "members": [{"member": "bare", "r²SCAN+rVV10": 1.24}, {"member": "2 × (H2O taken up) on each face", "r²SCAN+rVV10": -0.36}, {"member": "2 × (O replaced by 2 F) on each face", "r²SCAN+rVV10": -0.08}]}, {"quantity": "the polar shift in the film's middle, as a percentage of the crystal's", "methods_and_checks": [{"for": ["bare"], "about": "Single points, in VASP unless another code is named, on r²SCAN+rVV10 structures that the learned potential PET-MAD searched, at 0 K with static nuclei. One-shot HSE06 is HSE06's energy and levels on r²SCAN+rVV10's orbitals, without self-consistency. It hasn't been checked against measurements. A search with twice the effort, from another seed, found a lower form, by over 0.02 J/m², in 0 of 40 bare films that keep their phase. The largest gain was 0.00 J/m², or 0% of their mean surface energy. The records give the forms so found, but a film with no such start may have missed as much."}, {"for": ["2 × (H2O taken up) on each face"], "about": "Single points, in VASP unless another code is named, on r²SCAN+rVV10 structures that the learned potential PET-MAD searched, at 0 K with static nuclei. One-shot HSE06 is HSE06's energy and levels on r²SCAN+rVV10's orbitals, without self-consistency. It hasn't been checked against measurements. A search with twice the effort, from another seed, found a lower form, by over 0.02 J/m², in 3 of 34 films with an ending or moved ions that keep their phase. The largest gain was 0.09 J/m², or 8% of their mean surface energy. The records give the forms so found, but a film with no such start may have missed as much. With hydrogen on the faces, the levels depend on which of several nearly tied arrangements is lowest. In 33 of our first 94 watered films with several forms, those within 0.1 eV of each other differed by over 0.5 eV in the vacuum's step, and by up to 1.9 eV, or 30% of an ionisation energy."}, {"for": ["2 × (O replaced by 2 F) on each face"], "about": "Single points, in VASP unless another code is named, on r²SCAN+rVV10 structures that the learned potential PET-MAD searched, at 0 K with static nuclei. One-shot HSE06 is HSE06's energy and levels on r²SCAN+rVV10's orbitals, without self-consistency. It hasn't been checked against measurements. A search with twice the effort, from another seed, found a lower form, by over 0.02 J/m², in 3 of 34 films with an ending or moved ions that keep their phase. The largest gain was 0.09 J/m², or 8% of their mean surface energy. The records give the forms so found, but a film with no such start may have missed as much."}], "members": [{"member": "bare", "r²SCAN+rVV10": 93.0}, {"member": "2 × (H2O taken up) on each face", "r²SCAN+rVV10": 99.0}, {"member": "2 × (O replaced by 2 F) on each face", "r²SCAN+rVV10": 101.0}]}]}